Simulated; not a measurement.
{"material": "amorphous SiO₂/largely crystalline HfO₂ with an oxide layer of 50% Ac and 50% Zr", "family": "dipole layers between amorphous silica and largely crystalline hafnia", "design": {"dopant": "Zr", "codopant": "Ac", "share": 50}, "added_cations_1e14_per_cm2": {"Ac": 3.63, "Zr": 3.63}, "method": "Learned potentials made this structure. NEP89 quenched the two films, and PET-MAD relaxed them, and then, with every mass set to 25 u, melted the middle of the stack at 5000 K, held it at 3200 K for 4.5 ps, cooled it to 1400 K in 9 ps and then to 100 K, and relaxed it. r²SCAN at 500 eV (PAW, Γ point, dipole correction) then relaxed it for up to 12 steps, towards 0.12 eV/Å. Atoms tagged 0 stayed where the potentials put them, and those tagged 2 moved as one body. The undoped stacks' and crystalline oxides' values were calculated beforehand in the DFT code, with the same PAW files. A threshold shift is the vacuum step of a blank, which is the same stack with a layer of HfO₂, less this stack's.", "check_against_measurements": "This method missed its check: for six elements, differences between mean shifts were 0.32 V off, where 0.25 was allowed and predicting no change gives 0.44. That supports a large change's direction, and not its size. The other quantities are unchecked. No measured shift was compared for Ac. No measured shift was compared for Zr.", "limits": "There is no silicon channel, gate metal or fixed charge, and the layer was put at the interface by hand. The potentials have no explicit long-range electrostatics. PET-MAD's energies favour large dipoles more than r²SCAN's do, so it probably exaggerates differences between layers. The slab's free faces can set its gap. The melt's height is fixed by an assumed volume for each oxide, which the added thickness mostly repeats.", "note": "This is one small glass. Its step scatters from glass to glass by 0.6 to 1.2 V, depending on the layer, so only the mean of many is a prediction. A state's shares are as the DFT code divides it among the atoms, and another division would give other shares.", "zero_of_the_shifts": "The blank only adds HfO₂ to HfO₂, which should shift nothing, yet its vacuum step lies 0.26 ± 0.05 V from that of the stack with no layer, for an unknown cause. So the zero of these shifts is unsure by about that much, and those from the blank were mostly more negative than the measured ones.", "threshold_shift_of_all_cells_V": {"mean": -0.488, "standard_error": 0.071, "cells": 126, "mean_from_the_stack_with_no_layer": -0.225}, "r2SCAN": {"vacuum_step_hafnia_less_silica_eV": -0.325, "slab_gap_eV": 4.09, "highest_filled_state_shares": {"O": 0.95, "Si": 0.0, "Hf": 0.05, "Ac": 0.0, "Zr": 0.0}, "lowest_empty_state_shares": {"O": 0.35, "Si": 0.01, "Hf": 0.04, "Ac": 0.02, "Zr": 0.57}, "threshold_shift_V": -1.263, "largest_force_left_eV_per_angstrom": 0.073, "dopants": {"Ac": {"effective_coordination_number": 5.26, "oxygen_bond_angstrom": 2.53, "share_of_its_oxygens_on_Si": 0.45, "share_of_its_oxygens_on_Hf": 0.45}, "Zr": {"effective_coordination_number": 5.26, "oxygen_bond_angstrom": 2.078, "share_of_its_oxygens_on_Si": 0.31, "share_of_its_oxygens_on_Hf": 0.5}}, "Si_O_Si_bridges": 44, "oxygens_on_one_Si": 8, "O_O_bonds": 0}, "structure_from_the_learned_potentials": {"cell_angstrom": [10.5, 10.5, 30.0], "elements": "O Si O O Si O O O O O O O Si Si O O Si Si O O Si O O O O O O Si Si O Si Si O Si Si Si O Si O O O Si Si O O O O O Si Si O O Si Si O O O O O O Si O O O O Si O O O O Si O O O O Hf O O Hf O O O O O O O Hf O O O O O O Hf O O O O Hf O O O Hf Hf O O Hf Hf O O O O O O O O Hf O Hf O Hf Hf O Hf O Hf O Hf O Hf Hf O Hf O O Hf O Hf Hf O O Hf O Hf Ac O Ac Zr O O O Zr O O Zr O O O Ac O Ac O O O Zr O", "tags": "1110101000100111000001001001111110110001010111110001001000010100101100101222221122111122212121221122121111222111111212221222212121112121222112111111111111111111111111", "positions_angstrom": [[0.501, 5.05, 12.262], [2.181, 8.258, 12.501], [0.868, 2.58, 11.648], [10.174, 3.996, 5.438], [4.914, 2.619, 11.517], [6.128, 1.006, 5.916], [3.852, 3.241, 10.512], [4.032, 7.667, 8.54], [0.287, 7.834, 7.754], [8.171, 8.088, 8.104], [4.071, 1.554, 12.494], [9.475, 1.37, 5.83], [5.433, 10.312, 6.811], [3.389, 4.559, 9.734], [9.689, 8.997, 10.093], [9.585, 0.566, 11.906], [9.619, 8.668, 8.504], [2.504, 10.096, 7.072], [2.319, 4.42, 5.817], [2.261, 8.677, 6.27], [0.765, 8.012, 6.21], [6.601, 7.027, 10.0], [1.303, 0.606, 6.699], [10.314, 9.224, 5.599], [7.752, 9.21, 11.697], [5.412, 8.695, 6.493], [7.575, 3.194, 5.74], [10.069, 5.304, 13.526], [4.287, 10.477, 12.188], [4.286, 5.781, 10.299], [6.397, 8.708, 12.438], [0.7, 1.046, 12.14], [9.962, 4.024, 10.043], [4.936, 7.294, 7.236], [4.953, 7.221, 10.079], [0.712, 4.048, 11.047], [6.409, 2.52, 8.043], [6.594, 1.3, 9.104], [6.242, 6.45, 7.683], [1.871, 4.733, 10.175], [8.523, 5.543, 8.662], [8.749, 10.144, 10.801], [10.264, 0.127, 6.483], [5.948, 1.823, 10.536], [8.978, 6.423, 13.327], [0.527, 5.794, 14.789], [5.166, 8.047, 11.529], [7.986, 0.682, 9.803], [9.132, 2.937, 6.147], [0.816, 5.0, 6.071], [6.099, 10.469, 8.294], [2.366, 8.301, 10.859], [6.217, 2.586, 6.418], [9.75, 4.507, 8.536], [1.503, 0.247, 10.976], [9.269, 3.171, 7.751], [0.504, 5.069, 7.669], [4.152, 6.164, 6.359], [0.719, 6.55, 5.506], [4.06, 10.284, 10.609], [3.755, 4.588, 6.59], [3.14, 4.112, 15.452], [2.544, 9.824, 8.664], [3.454, 4.271, 8.153], [0.75, 8.671, 13.026], [7.463, 6.754, 8.676], [4.714, 6.046, 14.705], [5.567, 3.617, 12.589], [3.888, 0.28, 6.67], [4.923, 3.544, 6.091], [2.547, 9.788, 10.228], [9.679, 10.195, 7.946], [4.165, 5.82, 18.852], [2.662, 2.384, 22.542], [10.436, 2.375, 22.736], [4.066, 7.625, 23.032], [2.694, 0.627, 24.492], [7.946, 0.627, 24.493], [10.384, 3.772, 19.121], [3.227, 9.548, 13.005], [10.43, 5.872, 22.741], [7.94, 4.126, 24.507], [8.527, 0.594, 20.858], [5.785, 7.456, 17.091], [3.673, 4.187, 20.976], [0.128, 8.053, 17.104], [9.313, 4.122, 23.032], [2.69, 4.124, 24.502], [0.256, 0.62, 24.551], [1.591, 10.331, 17.018], [2.654, 5.87, 22.544], [0.843, 2.086, 19.683], [7.904, 5.87, 22.546], [7.878, 5.65, 20.493], [7.913, 2.386, 22.546], [10.437, 9.37, 22.733], [6.281, 1.64, 19.005], [4.085, 7.463, 20.84], [1.404, 2.375, 24.124], [7.943, 7.623, 24.497], [9.008, 9.288, 18.821], [5.502, 7.63, 24.562], [5.154, 7.644, 18.989], [6.136, 2.259, 17.017], [8.887, 0.065, 15.346], [9.264, 5.654, 18.894], [4.066, 4.126, 23.031], [6.655, 2.378, 24.129], [5.183, 9.374, 22.74], [6.657, 4.193, 20.275], [5.976, 9.568, 19.629], [3.705, 9.046, 18.437], [9.183, 7.628, 20.879], [9.237, 4.036, 20.914], [2.472, 6.221, 16.979], [0.252, 7.623, 24.556], [3.347, 4.402, 17.593], [5.506, 0.626, 24.554], [9.318, 7.621, 23.029], [5.499, 4.126, 24.56], [7.811, 9.259, 20.432], [4.072, 0.628, 23.028], [2.691, 7.623, 24.499], [6.65, 5.875, 24.132], [5.187, 2.379, 22.739], [7.629, 2.426, 20.389], [5.18, 5.878, 22.745], [2.119, 8.274, 17.386], [2.661, 9.373, 22.543], [2.82, 5.996, 20.418], [10.03, 7.502, 18.934], [1.448, 7.342, 19.401], [1.403, 9.37, 24.124], [2.659, 8.306, 15.47], [7.913, 9.373, 22.544], [2.666, 2.539, 20.347], [0.249, 4.122, 24.558], [9.323, 0.622, 23.026], [6.653, 9.375, 24.126], [3.784, 0.886, 20.714], [8.04, 2.577, 16.306], [1.399, 5.87, 24.128], [6.921, 7.266, 19.85], [4.594, 0.377, 18.945], [9.674, 8.281, 14.668], [6.776, 8.039, 13.853], [8.002, 1.673, 13.984], [5.111, 4.013, 14.581], [6.932, 4.722, 15.067], [10.436, 3.727, 17.117], [8.426, 6.463, 16.178], [6.51, 6.738, 15.437], [2.694, 6.857, 13.038], [8.802, 2.516, 18.833], [2.623, 6.196, 14.934], [5.767, 2.102, 14.96], [5.241, 3.987, 16.944], [9.418, 3.872, 14.119], [9.863, 0.716, 17.488], [1.082, 0.941, 13.685], [2.92, 0.357, 15.206], [1.836, 4.499, 19.22], [4.851, 0.692, 16.94], [5.751, 10.186, 12.818], [8.95, 4.511, 16.015], [3.528, 2.48, 18.504]]}, "structure_after_r2SCAN": {"cell_angstrom": [10.5, 10.5, 30.0], "elements": "O Si O O Si O O O O O O O Si Si O O Si Si O O Si O O O O O O Si Si O Si Si O Si Si Si O Si O O O Si Si O O O O O Si Si O O Si Si O O O O O O Si O O O O Si O O O O Si O O O O Hf O O Hf O O O O O O O Hf O O O O O O Hf O O O O Hf O O O Hf Hf O O Hf Hf O O O O O O O O Hf O Hf O Hf Hf O Hf O Hf O Hf O Hf Hf O Hf O O Hf O Hf Hf O O Hf O Hf Ac O Ac Zr O O O Zr O O Zr O O O Ac O Ac O O O Zr O", "tags": "1110101000100111000001001001111110110001010111110001001000010100101100101222221122111122212121221122121111222111111212221222212121112121222112111111111111111111111111", "positions_angstrom": [[0.468, 4.804, 12.38], [1.977, 8.212, 12.455], [0.929, 2.483, 11.396], [10.174, 3.996, 5.438], [4.803, 2.544, 11.494], [6.128, 1.006, 5.916], [3.793, 3.186, 10.449], [4.032, 7.667, 8.54], [0.287, 7.834, 7.754], [8.171, 8.088, 8.104], [3.925, 1.473, 12.418], [9.475, 1.37, 5.83], [5.433, 10.312, 6.811], [3.363, 4.547, 9.736], [9.616, 8.972, 10.098], [9.513, 0.599, 11.845], [9.619, 8.668, 8.504], [2.504, 10.096, 7.072], [2.319, 4.42, 5.817], [2.261, 8.677, 6.27], [0.765, 8.012, 6.21], [6.59, 7.042, 9.987], [1.303, 0.606, 6.699], [10.314, 9.224, 5.599], [7.661, 9.249, 11.736], [5.412, 8.695, 6.493], [7.575, 3.194, 5.74], [9.792, 5.178, 13.401], [4.152, 10.39, 12.195], [4.303, 5.741, 10.275], [6.296, 8.665, 12.432], [0.631, 1.028, 12.046], [9.948, 4.072, 10.05], [4.936, 7.294, 7.236], [4.936, 7.194, 10.058], [0.715, 4.009, 11.03], [6.409, 2.52, 8.043], [6.594, 1.3, 9.104], [6.242, 6.45, 7.683], [1.861, 4.786, 10.212], [8.523, 5.543, 8.662], [8.693, 10.127, 10.804], [10.264, 0.127, 6.483], [5.9, 1.78, 10.533], [8.797, 6.316, 12.973], [0.096, 5.696, 14.759], [5.095, 8.008, 11.5], [7.969, 0.672, 9.778], [9.132, 2.937, 6.147], [0.816, 5.0, 6.071], [6.099, 10.469, 8.294], [2.273, 8.22, 10.818], [6.217, 2.586, 6.418], [9.75, 4.507, 8.536], [1.413, 0.138, 10.937], [9.269, 3.171, 7.751], [0.504, 5.069, 7.669], [4.152, 6.164, 6.359], [0.719, 6.55, 5.506], [3.998, 10.184, 10.612], [3.755, 4.588, 6.59], [2.737, 4.02, 15.405], [2.544, 9.824, 8.664], [3.454, 4.271, 8.153], [0.542, 8.698, 12.889], [7.463, 6.754, 8.676], [4.326, 5.977, 14.715], [5.398, 3.523, 12.613], [3.888, 0.28, 6.67], [4.923, 3.544, 6.091], [2.486, 9.706, 10.219], [9.679, 10.195, 7.946], [3.62, 5.7, 18.808], [2.018, 2.26, 22.446], [9.792, 2.251, 22.641], [3.422, 7.501, 22.936], [2.05, 0.502, 24.397], [7.302, 0.503, 24.397], [9.795, 3.659, 19.003], [3.09, 9.449, 12.991], [9.786, 5.748, 22.645], [7.296, 4.002, 24.412], [7.966, 0.484, 20.774], [5.397, 7.332, 17.124], [3.049, 4.054, 20.886], [-0.404, 8.106, 17.03], [8.669, 3.998, 22.936], [2.046, 4.0, 24.406], [-0.388, 0.496, 24.456], [1.209, 10.263, 16.99], [2.01, 5.745, 22.449], [0.225, 1.967, 19.568], [7.26, 5.746, 22.451], [7.301, 5.541, 20.391], [7.269, 2.262, 22.45], [9.793, 9.246, 22.637], [5.685, 1.564, 19.006], [3.444, 7.356, 20.762], [0.76, 2.25, 24.028], [7.299, 7.499, 24.402], [8.386, 9.156, 18.718], [4.858, 7.506, 24.466], [4.585, 7.54, 18.964], [5.792, 2.155, 16.99], [8.56, -0.052, 15.171], [8.654, 5.545, 18.762], [3.422, 4.002, 22.936], [6.011, 2.254, 24.033], [4.539, 9.25, 22.644], [6.093, 4.086, 20.193], [5.413, 9.477, 19.555], [3.192, 8.932, 18.344], [8.621, 7.502, 20.76], [8.662, 3.923, 20.815], [1.997, 6.117, 16.914], [-0.392, 7.499, 24.461], [2.864, 4.274, 17.535], [4.862, 0.502, 24.458], [8.674, 7.497, 22.933], [4.855, 4.002, 24.465], [7.234, 9.142, 20.342], [3.428, 0.504, 22.932], [2.047, 7.499, 24.403], [6.006, 5.751, 24.036], [4.543, 2.255, 22.643], [7.07, 2.315, 20.296], [4.536, 5.754, 22.65], [1.587, 8.191, 17.311], [2.017, 9.249, 22.448], [2.213, 5.873, 20.318], [9.437, 7.395, 18.794], [0.85, 7.215, 19.277], [0.759, 9.246, 24.028], [2.14, 8.188, 15.404], [7.269, 9.249, 22.449], [2.051, 2.408, 20.246], [-0.395, 3.998, 24.462], [8.679, 0.498, 22.931], [6.009, 9.251, 24.03], [3.167, 0.763, 20.629], [7.648, 2.482, 16.142], [0.755, 5.746, 24.032], [6.272, 7.175, 19.954], [4.041, 0.288, 18.868], [9.361, 8.168, 14.484], [6.608, 7.941, 13.829], [7.593, 1.577, 13.862], [4.717, 3.928, 14.588], [6.518, 4.659, 15.106], [9.973, 3.625, 17.025], [8.07, 6.403, 16.039], [6.122, 6.68, 15.445], [2.404, 6.786, 13.001], [8.178, 2.429, 18.675], [2.211, 6.106, 14.884], [5.319, 2.023, 14.96], [4.793, 3.829, 16.949], [9.025, 3.8, 13.966], [9.424, 0.529, 17.397], [1.002, 1.024, 13.584], [2.633, 0.291, 15.196], [1.251, 4.377, 19.132], [4.499, 0.585, 16.91], [5.62, 10.128, 12.839], [8.56, 4.424, 15.863], [2.928, 2.343, 18.41]]}, "run_times": ["melt and quench of 2 cells with the learned potential PET-MAD, 64 runs (166 atoms): 3,029 to 5,940 s each on 4 vCPUs (AMD EPYC, Intel Xeon).", "r²SCAN relaxation, 128 runs (166 atoms): 300 to 3,095 s each on 16 vCPUs (AMD EPYC, Intel Xeon).", "HSE06 single point, 4 runs (166 atoms): 790 to 1,558 s each on 16 vCPUs (AMD EPYC, Intel Xeon)."]}